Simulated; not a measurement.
{"formula": "Cs2LiCl3", "space_group": "Cmcm", "property": "spin–orbit splittings at the band edges", "method": {"name": "r²SCAN with spin–orbit coupling", "program": "dft", "known_error": "In our tests on 11 semiconductors with no atom heavier than tellurium, r²SCAN's split-off energies were typically 5% under the measured ones (in Carrier and Wei, arXiv:cond-mat/0403409), while its gaps are usually too narrow, and its spin splittings have had only one test against measurement (Sakano et al., arXiv:1205.3005)."}, "notes": ["The bands, and so the gap, were made self-consistent with spin–orbit coupling, with no atom moved.", "The crystal has an inversion, which with time reversal keeps every level twofold, so no band's spins are split.", "The remaining notes are on the crystal's structure and ground state.", "The gap of a halide in r²SCAN+rVV10 is typically 25 to 35% too narrow, by our tests."], "values": {"r²SCAN_gap_without_the_coupling_eV": 6.0, "r²SCAN_gap_with_the_coupling_eV": 5.96, "valence_top_at": "Γ", "conduction_bottom_at": "Γ", "valence_spin_splitting_meV": 0, "valence_spin_splitting_coefficient_α_eV_Å": 0, "conduction_spin_splitting_meV": 0, "conduction_spin_splitting_coefficient_α_eV_Å": 0}, "structure": {"cell": {"a": 4.174, "b": 23.067, "c": 7.64}, "sites": [["Cs", "4c", 0, 0.0031, 0.25], ["Cs", "4c", 0, 0.8221, 0.25], ["Li", "4c", 0, 0.6483, 0.25], ["Cl", "4c", 0, 0.202, 0.25], ["Cl", "8f", 0, 0.4115, 0.4995]], "relaxed_in": "r²SCAN+rVV10", "starting_structure": "a calculated one from the Materials Project"}, "ground_state": {"method": "r²SCAN+rVV10", "program": "dft", "energy_above_hull_meV_per_atom": 9, "magnetic_order": "none"}, "notes_on_the_results": {"notes": ["Without the coupling, neither edge is a threefold level that lies clear of the other bands, so no split-off energy is given."]}, "run_times": {"this_property": ["r²SCAN single point, 2 runs (12 atoms): 9 s (36 k-points) and 19 s (135 k-points) on 4 vCPUs (Intel Xeon).", "r²SCAN single point with band energies (12 atoms, 36 k-points, bands at 55 k-points): 11 s on 16 vCPUs (Intel Xeon).", "r²SCAN single point with band energies (12 atoms, 36 k-points, bands at 8 k-points): 10 s on 4 vCPUs (Intel Xeon).", "r²SCAN+SOC single point with band energies (12 atoms, 36 k-points, with a search for the band edges over many further k-points): 16 s on 16 vCPUs (Intel Xeon).", "Together these used 9.7 vCPU-minutes."]}}